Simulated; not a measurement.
{"film": "amorphous In–Zn oxide (In:Zn = 1:1)", "defect": "one added H", "method": "Plane-wave PAW DFT in VASP 6.6.1, with the potentials In_d, Ga_d_GW, Zn, O and H, at 450 eV, in a periodic amorphous cell of about 72 metal atoms, made self-consistent at the one k-point (¼, ¼, ¼). Each run begins with a rough one in PBEsol, which in a charged cell gives a BRMIX warning, as it starts from neutral atoms. Every run is a single point at a structure that r²SCAN relaxed in our DFT code, in a cell that a learned potential had quenched. A defect's structure is a minimum from a search about one site. It needn't be the lowest there, nor its charge the stable one. The cell has one defect for about 100 O, and a uniform background cancels any charge. Its O are matched to the perfect film's by the least movement, which also names any vacant site, and a distance from the defect is from the nearest of that site and its H. r²SCAN and LAK are meta-GGAs, and HSE06 is a screened hybrid. A shift is a core electron's binding energy, as XPS sees it, less its element's mean in the perfect cell. An initial-state shift has no hole, and is that of the depth of r²SCAN's 1s level, for the metals too. A shift with the hole comes from the cost in total energy of taking an electron from one atom's O 1s, In 3d, Ga 2p or Zn 2p shell and out of the cell, while the valence electrons relax, without spin, and the atoms and the other core electrons are held. That cost less the 1s level's depth is set against its mean over eight O, or two atoms of that metal, drawn at random from the perfect cell, and the difference is added to the initial-state shift. A defect's cell is aligned with the perfect one on the levels of the half of the atoms that lie furthest from the defect. The atoms described are any hydroxyl's O, the nearest metal to any H on metal and, where electrons are trapped, the nearby metal or pair of metals whose spheres gain most s electrons in r²SCAN. Beside an H, those must also match the metals that hold the electrons in our DFT code. If that leaves no O or no metal, the most changed one is added, which is that within 4 Å whose 1s level the defect moves most, up or down. In, Ga and Zn count as bonded to O within 2.65, 2.35 and 2.5 Å, and to H within 2.45, 2.2 and 2.25, and H to O within 1.3.", "film's_making": "The film is modelled by 7 cubic, periodic and stoichiometric cells of 162 atoms, with no surface and no hydrogen of their own. A learned potential cooled each from a melt, at 10 K/ps from 1,900 to 700 K, at no pressure. 5 more of this film's cells were dropped for beginning to crystallise. r²SCAN relaxed the cells to zero pressure, though a cube keeps a shear stress of about 1 GPa, and aged them: it put a vacancy (neutral, and +2) or a proton at each O, or a hydride beside each metal atom, relaxed, undid that and relaxed again, and kept any form that was over 0.04 eV lower with no O–O or metal–metal bond. A wider search can still find lower ones. A sputtered or ALD film isn't made so, and its structure may differ.", "known_errors": "An initial-state shift can have the wrong sign beside a defect: in our first 450 or so defects, r²SCAN's hole added 0.4 to 1.0 eV at a hydroxyl, and took 0.3 to 1.0 eV from a metal with trapped electrons, 0.2 ± 0.1 from a hydride's metal and 0.1 ± 0.2 from an O beside a vacancy. Beside a charged defect that was alone, with no free carriers, the shifts would be roughly 0.2 eV higher for each positive charge and lower for each negative one, which can be 100% of them, and that isn't added. The few drawn atoms leave the zero of the shifts with a hole unsure by about 0.04 eV, or 8% of a shift of 0.5 eV. In five defects' cells, a cutoff of 600 eV or four k-points moved r²SCAN's shifts by at most 0.01 eV, or 2% of their mean size. Between gases, such shifts were within about 5% of those of PySCF with all electrons, though each metal had only two or three gases. No larger cell was tried, and no second code has repeated a film.", "lab_check": "Against hydroxyls' measured O 1s shifts in eight crystalline hydroxides and oxyhydroxides, r²SCAN's were 14% (0.16 eV) off on average, mostly too small, which passes our bar of 25%. LAK's and HSE06's were 12% off. In amorphous InGaZnO₄, ZnGa₂O₄ and ZnAl₂O₄, seven separations of O 1s from a metal's line, less the same in that metal's own oxide, were 92% (0.23 eV) off in r²SCAN, which misses that bar, though the sources themselves scatter by 0.1 to 0.3 eV. The shifts of metal–metal bonds in GaSe and InSe had the right sign and were 33% too small, but are too few for a test. No shift at a vacancy or a hydride was checked.", "series": "XPS shifts: added H atoms in amorphous In–Zn oxide (In:Zn = 1:1)", "cell": {"name": "cell 5, site 148", "atoms_with_no_defect": "In36 Zn36 O90", "side_Å": 12.79, "film's_density_g/cm³": 6.32}, "charge": "−1", "hydrogen_is": "a hydroxyl", "atoms_within_4_Å_of_the_defect_or_described_below,_by_their_numbers_in_this_cell,_xyz_in_Å": "H 162: 0.00 0.00 0.00; O 151: -0.43 -0.53 0.69; O 131: 1.13 -1.75 -1.18; O 145: -1.06 0.71 -2.09; O 133: 0.99 2.37 0.15; In 13: -2.24 0.28 1.33; In 11: -0.59 -2.66 -0.14; O 148: -2.32 2.04 0.15; In 30: 1.70 2.01 -1.77; In 33: 0.16 -1.10 2.98; O 156: 2.95 -0.28 1.19; O 84: 0.80 -2.74 1.63; O 73: 0.78 0.96 3.13; In 0: 2.53 -2.26 0.33; In 3: 2.18 1.97 1.85; In 29: -1.27 -0.98 -3.21; O 83: -1.85 -1.47 2.72; O 128: -2.17 -2.41 -1.68; In 7: -0.74 3.61 -0.02; O 110: 3.37 0.73 -1.62; O 157: -3.66 -0.94 0.49; In 22: -2.81 1.97 -1.94", "about_this_form": ["In r²SCAN this form's highest filled level lies over the conduction edge or within 0.3 eV of it, so in a larger cell the band may take its electrons.", "Its H is bonded as at charge +1, and metals nearby trap the two further electrons. Except in Ga-rich films with no In, such forms nearly always lie over their site's form at +1 in HSE06, even with the Fermi level at the conduction edge."], "atoms": [{"line": "O 1s of atom 151", "is": "a hydroxyl's O", "neighbours_(and_how_many_O_each_metal_has)": "In at 2.08 Å (5 O), In at 2.29 Å (6 O), In at 2.44 Å (6 O); H at 0.971 Å", "from_the_defect_Å": 0.97, "in_the_perfect_film": "In at 2.07 Å (5 O), In at 2.19 Å (5 O), In at 2.21 Å (5 O), In at 2.26 Å (6 O)", "moved_from_there_Å": 0.18, "initial-state_shift_in_r²SCAN_eV": 0.74, "of_which_the_change_from_the_perfect_film_eV": 0.61, "shift_with_the_hole_eV": {"r²SCAN": 1.56, "LAK": 1.71, "HSE06": 1.58}}, {"line": "In 3d of atom 30", "is": "a metal with a share of the trapped electrons", "neighbours": "O at 2.08, 2.11 and 2.28 Å; nearest metal In at 2.82 Å", "from_the_defect_Å": 3.17, "in_the_perfect_film": "O at 2.08, 2.13, 2.16, 2.16 and 2.19 Å; nearest metal In at 3.38 Å", "moved_from_there_Å": 1.95, "s_electrons_gained_in_r²SCAN": 0.23, "initial-state_shift_in_r²SCAN_eV": 0.16, "of_which_the_change_from_the_perfect_film_eV": 0.25, "shift_with_the_hole_eV": {"r²SCAN": -0.31, "LAK": -0.37, "HSE06": -0.36}}], "other_atoms_within_4_Å": {"columns": "the atom (and its neighbours), its distance from the defect in Å, its initial-state shift in r²SCAN, and the change in that from the perfect film, in eV", "rows": ["O 131 (In2Zn, was In3Zn) 2.40 -0.53 -0.71", "O 145 (In3) 2.45 -0.59 -0.79", "O 133 (In3) 2.57 -0.21 0.02", "In 13 (5 O) 2.62 -0.10 -0.04", "In 11 (6 O) 2.72 -0.24 -0.17", "O 148 (In4) 3.09 -0.23 -0.30", "In 33 (6 O, was 5 O) 3.18 0.39 0.04", "O 156 (In3Zn) 3.20 0.05 -0.35", "O 84 (In4) 3.28 -0.08 -0.17", "O 73 (In3Zn) 3.37 0.53 0.10", "In 0 (6 O) 3.41 -0.19 -0.16", "In 3 (6 O) 3.47 0.06 -0.14", "In 29 (5 O) 3.59 -0.13 0.04", "O 83 (In4) 3.60 -0.14 -0.13", "O 128 (In3Zn2, was In2Zn) 3.65 -0.01 0.34", "In 7 (6 O) 3.69 -0.12 -0.25", "O 110 (In2Zn2) 3.81 -0.01 -0.09", "O 157 (In2Zn2) 3.81 -0.03 -0.04", "In 22 (6 O, was 5 O) 3.94 -0.44 -0.58"]}, "initial-state_shifts_in_r²SCAN_of_the_cell's_89_O_other_than_a_hydroxyl's": {"mean_change_from_the_perfect_film_of_the_11_within_4_Å_eV": -0.19, "greatest_eV": {"here": 0.53, "at_the_same_sites_in_the_perfect_film": 0.54}, "number_over_+0.8_eV": {"here": 0, "at_the_same_sites_in_the_perfect_film": 0}}, "rough_addition_to_the_shifts_beside_the_defect_if_it_were_alone,_with_no_background_or_free_carriers,_as_a_point_charge_in_the_film's_calculated_static_permittivity_eV": -0.18, "mean_seconds_for_one_hole_on_16_vCPUs,_with_the_last_two_starting_from_r²SCAN's_orbitals": {"the start in PBEsol": 178, "r²SCAN": 410, "LAK": 424, "HSE06": 1921}, "run_times": ["r²SCAN ground state, with core levels and field gradients, in VASP, 2 runs (162 to 163 atoms): 614 to 1,143 s each on 16 vCPUs (AMD EPYC).", "single points with a core hole in r²SCAN, then LAK, then HSE06, in VASP, 2 runs (163 atoms): 2,859 to 3,009 s each on 16 vCPUs (Intel Xeon).", "LAK ground state, with core levels and field gradients, in VASP (163 atoms): 874 s on 16 vCPUs (AMD EPYC).", "HSE06 ground state, with core levels and field gradients, in VASP (163 atoms): 1,545 s on 16 vCPUs (Intel Xeon)."]}